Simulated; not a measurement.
{"property": "migration barrier of a dopant or an impurity", "host": "TiO2", "host_structure": "rutile", "guest": "Sb", "defect": "interstitial Sb", "charge": 5, "unpaired_electrons": 0, "choice_of_charge": "A rough first look in r²SCAN tried the charges +5, +3, +1 and −1, and set aside +1 and −1, for which it had no lowest form that held its carriers. This one was taken as the lowest of the rest over part of the gap. It needn't be the stable one at a given Fermi level.", "definition": "The highest point of the lowest path that was found on which the guest can travel without end in at least one direction, counted from the defect's lowest form (a form is a relaxed local minimum), at a fixed charge and spin. As for diffusion in equilibrium, the path needn't pass through that form, though a guest that starts there has to get out of it first. The guest may take a host atom's site while that atom stays beside it (within 3.3 Å for the lowest form, unless the path has a lower one, and about 4.5 Å on the way, or 0.3 Å more in the larger cell). It leaves out the energy to form the defect, and any trapping at others.", "method": "Plane-wave PAW DFT in our DFT code, on the host's r²SCAN lattice, with the supercell fixed and all atoms free. Forms were relaxed from many starts and joined by climbing-image elastic bands, in r²SCAN at 420 eV, in 72 sites with one mean-value k-point. The search then went on from its low forms and hops in 270 sites with one mean-value k-point. In all it took 113 relaxations and 95 bands in r²SCAN. r²SCAN's barrier is from single points on the deciding structures, at 520 eV with 2×2×2 k-points. HSE06's adds to each of those the change from r²SCAN to HSE06 in the 72-site cell, where both relaxed the forms and the bands. HSE06 had no search of its own. The barrier has no spin polarisation. Single points at 420 eV, with the searches' k-points, then tested the lowest form and the highest saddle against r²SCAN's triplet and, if that lay under 2.5 eV above, against a start with opposite spins. Warnings about magnetism can come from those. A charged cell has a uniform background, and no correction, which would nearly cancel in a barrier. There is no zero-point, thermal, spin–orbit or added dispersion term.", "known_errors": "Against measured barriers of interstitials, r²SCAN missed 13 in covalent semiconductors, mostly silicon, by 0.11 eV on average (at worst 0.75 too low); 5 of H, Li and He in TiO₂, SnO₂ and In₂O₃ by 0.42 eV on average (at worst 1.15 too low); and 10 loosely measured ones, most in nitrides, by 0.43 eV on average (at worst 1.15 too low). HSE06 did about as well. None was of a halogen or in HfO₂, ZrO₂ or Al₂O₃, and a measured barrier can include trapping or be along a harder direction. The search can miss a lower form or path. A second one, with other random starts and twice the effort, moved 3 of 97 barriers by over 0.1 eV. VASP, on the same structures, came within 0.02 eV of 18 r²SCAN barriers of closed-shell defects in hosts with a gap, on average, and 0.11 at worst.", "doubts": ["Some of these results are doubtful; see the notes after them."], "migration_barrier_eV": {"r2SCAN": 1.58, "HSE06": 1.55}, "r2SCAN_barrier_is_for_travel": "within the (0 0 1) plane", "directions": {"about": "These are r²SCAN's as relaxed, and those by extent count from form A. Directions and planes are in the conventional cell, and stand for their equivalents, which together may span more dimensions than one path does. All but the lowest had a lighter search, and so are upper bounds.", "r2SCAN_barriers_by_extent_of_travel_eV": {"within the (0 0 1) plane": 1.57, "in all three dimensions": 2.09}, "if_it_never_rests_on_a_host_site": {"r2SCAN_barrier_eV": 1.3, "from_a_form_whose_r2SCAN_energy_is_eV": 0.78, "which_is": "Sb between the sites. Nearest to the guest are 6 O at 1.87 to 2.12 Å."}}, "path": {"about": "Structures and energies here are r²SCAN's as relaxed, before the final single points, and energies count from form A. A letter stands for all of a form's copies by symmetry, and a hop may be taken either way. Up to five of the lowest forms are listed, with those on the path. Other atoms than those named may lie well off their sites.", "forms": {"A": {"r2SCAN_energy_eV": 0.0, "is": "Sb on a site of Ti, with a displaced Ti atom 3.8 Å from it. Nearest to the guest are 6 O at 1.96 to 2.02 Å."}, "B": {"r2SCAN_energy_eV": 0.26, "is": "Sb on a site of Ti, with a displaced Ti atom 3.0 Å from it. Nearest to the guest are 6 O at 1.93 to 2.04 Å."}, "C": {"r2SCAN_energy_eV": 0.75, "is": "Sb on a site of Ti, with a displaced Ti atom 2.8 Å from it. Nearest to the guest are 6 O at 1.90 to 2.11 Å."}, "D": {"r2SCAN_energy_eV": 0.78, "is": "Sb between the sites. Nearest to the guest are 6 O at 1.87 to 2.12 Å."}, "E": {"r2SCAN_energy_eV": 0.84, "is": "Sb on a site of Ti, with a displaced Ti atom 3.6 Å from it. Nearest to the guest are 6 O at 1.97 to 2.00 Å."}, "F": {"r2SCAN_energy_eV": 0.96, "is": "Sb between the sites. Nearest to the guest are 6 O at 1.90 to 2.00 Å."}, "G": {"r2SCAN_energy_eV": 1.4, "is": "Sb on a site of Ti, with a displaced Ti atom 2.9 Å from it. Nearest to the guest are 6 O at 1.93 to 2.04 Å."}}, "hops": [{"hop": 1, "between": ["B", "A"], "largest_moves": "Ti by 1.3 Å", "r2SCAN_energies_along_it_eV": [0.26, 0.44, 0.25, 0.05, 0.0]}, {"hop": 2, "between": ["A", "E"], "largest_moves": "Ti by 2.0 Å", "r2SCAN_energies_along_it_eV": [0.0, 0.43, 1.09, 1.05, 0.98, 0.84]}, {"hop": 3, "between": ["C", "B"], "largest_moves": "Ti by 1.7 Å", "r2SCAN_energies_along_it_eV": [0.75, 0.85, 1.11, 0.72, 0.35, 0.27]}, {"hop": 4, "between": ["C", "D"], "largest_moves": "Sb by 1.8 Å", "r2SCAN_energies_along_it_eV": [0.75, 1.01, 1.55, 1.57, 1.48, 1.08, 0.78], "is_the_highest": true}, {"hop": 5, "between": ["D", "F"], "largest_moves": "Ti by 1.4 Å", "r2SCAN_energies_along_it_eV": [0.78, 1.04, 1.15, 1.06, 0.96]}], "a_sequence_of_hops_that_repeats": [1, 2, 2, 1, 3, 4, 5, 5, 4, 3], "at_the_highest_saddle": "Nearest to the guest are 4 O at 1.86 to 1.99 Å."}, "r2SCAN_as_relaxed_by_sites_in_the_supercell_eV": {"72": 2.16, "270": 1.57, "72, for the larger cell's form and saddle": 2.14}, "structures": {"about": "The cells are the host's r²SCAN ones. The atoms are those within 4.5 Å of the guest, in Å from it, as r²SCAN relaxed them. The saddle needn't lie beside the lowest form.", "space_group": "P4_2/mnm (136)", "conventional_cell_ang": [[4.597, 0.0, 0.0], [0.0, 4.597, 0.0], [0.0, 0.0, 2.953]], "supercell_ang": [[13.791, 0.0, 0.0], [0.0, 13.791, 0.0], [0.0, 0.0, 14.767]], "lowest_form": ["Sb 0.00 0.00 0.00", "O -0.89 0.89 1.50", "O 0.90 -0.99 -1.44", "O 1.45 1.35 0.00", "O 0.90 -0.94 1.49", "O -1.41 -1.40 -0.01", "O -0.79 0.97 -1.58", "Ti 0.04 -0.47 -3.03", "Ti 0.00 -0.07 3.07", "O -1.44 3.14 0.00", "O -3.19 1.31 0.04", "O 3.21 -1.46 0.01", "O 1.55 1.21 -2.93", "O 1.41 1.34 2.97", "O 1.42 -3.26 0.02", "Ti 2.32 2.23 1.56", "Ti -2.31 2.28 1.53", "O -1.39 -1.44 2.97", "O -1.42 -1.50 -2.94", "Ti -2.27 -2.34 1.53", "Ti 2.28 -2.36 1.50", "Ti -2.54 2.25 -1.41", "Ti 2.56 2.23 -1.41", "Ti -2.40 -2.42 -1.44", "Ti 2.38 -2.44 -1.45", "Ti 0.05 2.29 -2.98", "O 0.75 3.50 -1.61", "O 0.89 3.62 1.49", "O 3.72 0.84 1.49", "O -3.70 -0.97 1.50", "O -3.72 -0.99 -1.46", "O -0.89 -3.74 1.49", "O 3.78 0.85 -1.45", "O -0.91 -3.76 -1.46", "O -0.75 0.96 -4.24", "Ti -0.03 4.46 0.05", "O 3.19 3.17 0.04"], "highest_saddle": ["Sb 0.00 0.00 0.00", "O 0.20 -0.67 -1.72", "O 0.20 -0.67 1.73", "O -0.29 1.84 0.00", "O -1.80 -0.84 0.00", "O 2.32 -1.17 0.00", "O -0.29 -2.81 0.00", "O 2.16 1.20 1.42", "O 2.15 1.21 -1.43", "Ti -1.25 -2.21 1.60", "Ti -1.25 -2.21 -1.60", "Ti 3.13 0.47 -0.02", "O -2.57 1.28 1.49", "O -2.57 1.28 -1.49", "Ti 1.22 0.48 3.01", "Ti 1.21 0.47 -3.02", "O -0.23 1.81 2.92", "O -0.23 1.81 -2.92", "Ti -1.23 2.84 1.54", "Ti -1.23 2.84 -1.55", "Ti -3.55 0.47 0.00", "O -2.11 -1.09 2.96", "O -2.11 -1.09 -2.96", "O 2.52 -1.04 2.96", "O 2.52 -1.04 -2.96", "O -2.10 3.59 0.00", "O -0.33 -2.90 3.01", "O -0.33 -2.90 -3.01", "O 2.00 -3.37 -1.50", "O 2.00 -3.37 1.50", "Ti 3.39 -2.11 1.54", "Ti 3.40 -2.11 -1.54", "O 0.18 4.12 1.47", "O 0.18 4.12 -1.47", "O 2.49 3.62 0.00", "Ti 1.09 -4.31 0.00", "O 0.23 -0.50 4.41", "O 0.23 -0.50 -4.42"]}, "notes_on_the_results": {"doubts": ["r²SCAN's barrier changed by -0.58 eV from the smaller supercell to the larger, so it may not be converged in the cell's size."]}, "warnings_in_any_run_including_those_set_aside": {"cutoff_below_recommended": "The cutoff of 420 eV is below the recommended 500 eV.", "changed_orbitals": "An atom's p, d or f electrons moved to other orbitals or atoms between two SCF runs.", "neb_end_point": "The last end point has a residual force of 0.113 eV/Å, so the barrier from this end point is underestimated.", "lost_moment": "An atom or the cell lost its initial magnetic moment.", "no_starting_moments": "The calculation may have missed a lower-energy magnetic state."}, "run_times": ["a first look at one charge, with several r²SCAN relaxations side by side, in our DFT code (73 atoms): 123 s on 16 vCPUs (AMD EPYC).", "a stretch of the search, which is many r²SCAN relaxations and elastic bands, in our DFT code, 4 runs (73 to 271 atoms): 4,837 to 7,112 s each on 16 vCPUs (AMD EPYC).", "r²SCAN single point, in our DFT code, 2 runs (73 atoms): 14 to 15 s each on 16 vCPUs (AMD EPYC).", "r²SCAN single point, at the higher cutoff and on the finer mesh, in our DFT code, 2 runs (271 atoms): 350 to 361 s each on 16 vCPUs (AMD EPYC).", "relaxations in r²SCAN and then in HSE06, in our DFT code (73 atoms): 57 s on 16 vCPUs (AMD EPYC).", "elastic bands in r²SCAN and then in HSE06, with their ends' relaxations, in our DFT code (73 atoms): 435 s on 16 vCPUs (AMD EPYC).", "HSE06 single point, in our DFT code (73 atoms): 44 s on 16 vCPUs (AMD EPYC).", "r²SCAN single points that test a closed shell against spin-polarised states, in our DFT code, 3 runs (73 to 271 atoms): 41 to 709 s each on 16 vCPUs (AMD EPYC)."]}